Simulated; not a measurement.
{"formula": "La3PuO8", "space_group": "Cmcm", "property": "effective masses", "method": {"name": "r²SCAN without spin–orbit coupling or phonons, as the bare bands' conductivity masses, averaged over each edge's carriers at 300 K", "program": "The DFT code and BoltzTraP2 26.3.1"}, "notes": ["A carrier's mass is the harmonic mean over directions.", "The distance to the next band is the least at one k-point, among the states within 0.1 eV of the edge.", "The masses are averaged over magnetic domains.", "The moments are held in their order, which a real crystal may have lost at 300 K. Another order, even of nearly the same energy, can halve or double a heavy mass.", "Values are capped at 50 mₑ. A heavier mass is only rough, and the interpolation's noise can make it far too light.", "In reality an actinide's 5f bands are much changed by spin–orbit coupling and by correlation, which are left out, so the figures for any edge that is made of them are only a rough guide.", "The remaining notes are on the crystal's structure and ground state.", "A partly filled 5f shell has several states in r²SCAN, and a calculation can end in one that is up to 0.1 eV per atom above the lowest, with another gap and another ranking of the magnetic orders.", "r²SCAN puts the filled 5f levels of plutonium too high and the empty ones too low, so the real gap may be much wider than r²SCAN's, as it was by 1.5 to 2 eV in our tests of three dioxides.", "With spin–orbit coupling a gap in r²SCAN is usually too narrow, so it needn't be nearer the real one than the gap without.", "r²SCAN can choose the wrong magnetic order, or give one to a crystal that really has none."], "caution": "Some of these results are doubtful; see the notes after them.", "values": {"electron_mass_mₑ": 24, "electron_masses_by_direction_mₑ": {"along a": 13, "along c": 23, "along b": "over 50"}, "electron_density_of_states_mass_mₑ": 12, "effective_density_of_conduction_states_at_300_K_per_cm3": 1.1e+21, "distance_to_the_next_conduction_band_of_its_spin_eV": 0.0, "hole_mass_mₑ": 4.1, "hole_masses_by_direction_mₑ": {"along c": 2.8, "along b": 4.9, "along a": 6.2}, "hole_density_of_states_mass_mₑ": 5.5, "effective_density_of_valence_states_at_300_K_per_cm3": 3.3e+20, "distance_to_the_next_valence_band_of_its_spin_eV": 0.0}, "structure": {"cell": {"a": 8.903, "b": 12.454, "c": 6.422}, "sites": [["La", "4c", 0, 0.1027, 0.25], ["La", "8g", 0.218, 0.3921, 0.25], ["Pu", "4c", 0, 0.6852, 0.25], ["O", "4c", 0, 0.5262, 0.25], ["O", "4c", 0, 0.8429, 0.25], ["O", "8e", 0.1614, 0, 0], ["O", "8f", 0, 0.3067, 0.0573], ["O", "8g", 0.2274, 0.6941, 0.25]], "relaxed_in": "r²SCAN", "starting_structure": "a guess, made by putting other elements into another crystal's structure, and relaxing or resizing it with learned potentials"}, "ground_state": {"method": "r²SCAN", "program": "dft", "energy_above_hull_meV_per_atom": 0, "magnetic_order": "antiferromagnetic"}, "notes_on_the_results": {"notes": ["Electrons: 12.7 mₑ along a, 23.1 along c and 200 along b, with a harmonic mean of 23.5. Their density-of-states mass, with all bands and valleys, is 12.4 mₑ. At the edge's own wavevector, the next band of its spin lies 0.09 eV higher. Among the states within 0.1 eV of the edge, that vertical distance falls to zero.", "The magnetic cell is twice as large as the crystal's primitive cell. That folds the bands, so the next band can be the same one, brought from another wavevector.", "The remaining notes are on the crystal's structure and ground state.", "The ground state's moments on plutonium are the spins alone, without the orbital moments that spin–orbit coupling brings. The real moments on plutonium, and their order, may be quite different, or they may vanish.", "The ground state's band edges weren't searched for again with spin–orbit coupling, so its gap with that may be too wide."], "on_the_method": {"known_error": "We have no test on magnets or on bands as narrow as its electrons' and holes', whose masses depend strongly on the functional, and whose real carriers often hop as small polarons."}}, "run_times": {"this_property": ["r²SCAN single point with band energies, 9 runs (48 atoms, 72 k-points, spin-polarised): from 4.1 min (bands at 46 k-points) to 16 min (bands at 133 k-points) on 16 vCPUs, summing to 1.7 h.", "BoltzTraP2, band interpolation and Boltzmann transport (48 atoms, 52 bands, 558 irreducible k-points): 12 s on 4 vCPUs (Intel Xeon).", "Together these used 27 vCPU-hours."]}}